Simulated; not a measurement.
{"series": "Selective deposition: SnCl₄ [tin tetrachloride], with no inhibitor, on two surfaces. The first is each member in turn, and the second is amorphous SiO₂ with 4.1 OH per nm²", "what_changes": "the first surface", "about": "These values are gathered from the members' own records, and the series may have further members that aren't given here. A pair of members is compared in the methods that have both. The methods disagree on it if two put it in opposite orders, each by more than any stated margin, and it's otherwise too close to tell if one is within that margin. Signs are counted likewise. A percentage is null where the mean size is within the margin. Agreement between methods doesn't show that they're right.", "quantities": [{"quantity": "log₁₀ of the precursor's uptake on the first surface over that on the second, at 250 °C", "methods_and_checks": ["Plane-wave PAW DFT, on periodic slabs. Learned potentials quenched any glass and proposed the poses and paths, and r²SCAN+rVV10 refined the lowest, so it gives the structures, bond lengths and charges. The other functionals' energies are single points on those structures, with hybrids only where the slab has a gap. A lower pose or path may exist, and only a few sorts of first reaction were searched. Rates are by transition-state theory, with the precursor at 10 Pa, and some vibrations only estimated. They can't exceed the collisions, so methods that reach that limit agree whatever their barriers. The precursor's uptake is how often an empty site gains it for at least a second. Where the bound molecule stays that long, every collision is assumed to count, less any that a calculated saddle before that state turns back. Otherwise it's the collisions times the chance of its likeliest reaction that leaves its central atom there. It has a range where a product can fall back or carry that atom off, or where the whole molecule, if it ignored its neighbours, would fill most sites but leaves within a second, as the further step that uses that state up takes a second or no time. Where r²SCAN+rVV10 has a by-product leave within that second, its calculated exit is the further step, and gives no range. A method that gives a member such a range has no value for it, so the tallies leave it out, and can overstate the agreement. An H that splits off on a metal is assumed not to return. rev-vdW-DF2 and optB88-vdW are close kin, so their agreement shows little. A star marks what is bound to the surface, and ·H a molecule or ligand that has taken up a hydrogen. This method's transition states missed our check against measurements: r²SCAN+rVV10 put 18 of 19, mostly of small molecules on silicon and metals, lower against the gas than experiments do, and was off by 0.38 eV on average (76% of their mean size, or 3.7 decades in a rate at 250 °C), and rev-vdW-DF2 by 0.30 eV (59%). A second check judged r²SCAN+rVV10's mean errors by pass marks that we fixed beforehand. Its measurements are mostly of small molecules, and its desorptions mostly of weakly bound ones, near 200 K. The 55 free-energy barriers to desorption from metals were 22% off, mostly too high, which passes, but is no better than guessing one value for all (rev-vdW-DF2 was 30% off, mostly too low, and misses). Without Au and Ag r²SCAN+rVV10's error is 32%, which would miss. The 31 on bare oxides and graphite were 18% off, which passes (rev-vdW-DF2 was 29% off, and misses). The 20 prefactors of desorption were 1.5 decades off, mostly too high, which only just passes, but is no better than guessing one value for all. The 16 free-energy barriers to a first reaction on metals were 26% off, mostly too low, which misses (rev-vdW-DF2 was 26% off, mostly too low, and misses). The 14 free-energy barriers to a layer's decomposition on metals were 51% off, mostly too high, which misses, and is no better than guessing one value for all (rev-vdW-DF2 was 50% off, and misses). The worst was four times too high, in a perfect layer that left its fragments no free site, and 3 more layers gave no value. The 10 chances that a precursor reacts at a collision were 4.2 decades off, too high in 8, which misses, and is no better than guessing one value for all (rev-vdW-DF2 was 4.0 decades off, too high in 8, and misses). About half of those references are our estimates from the dose that saturates a face, whereas the calculation is for its best site. The 12 chances that H₂ or CH₄ reacts at a collision with a metal were 1.6 decades off, too high in 12, which passes (rev-vdW-DF2 was 1.0 decades off, too high in 10, and passes). The 43 full layers' densities were 27% off, which misses. On metals the outcome was right for 42 of 43 molecules that react on heating, and 18 of 27 that leave whole, which misses. Another 5 of its slowest cases hadn't ended. No rate was checked for a precursor of Mo, Ru or Hf, on a native oxide, or for any precursor on a layer. Such calculations failed our test of whether they predict a measured selectivity. A kinetic rule, which we fixed beforehand, turned their energies into a call of growth on one surface, on the other, or with no selectivity. It was right for 22 of 50 published cases (44%), where always saying “no selectivity” is right for 25. Of the 25 selective cases it got 6 and had 3 backwards, and it called 9 of the other 25 selective. Where all the functionals agreed it was right for 19 of 38. On 24 further cases it got 11, as does that same guess. This tests the slabs, the energies and that rule together, and says nothing of any one energy's accuracy. The simpler comparisons of rates that are given here weren't tested themselves, and neither they nor the methods' agreement should be read as a forecast of whether or where a film grows. Each surface is one small, ideal patch, which is taken to stay as it is. A rate is that of the most reactive site that was found, however scarce, so a face with few such sites can seem as reactive as one with many. Steps, grain boundaries, dirt, later reactions, the precursor's decomposition in the gas and the growth of nuclei are left out, so a ratio of first steps' rates isn't a film's selectivity."], "members": [{"member": "Ge(100)-(2×1), with one H on each dimer atom", "note": "By r²SCAN+rVV10, on H-terminated Ge the precursor is taken up by reacting (Ge–H* + SnCl₄ → Ge–SnCl₃* + HCl), at very roughly 10^-6 s⁻¹, or at about 10^-4 s⁻¹ if the product of another path (Ge–H* + SnCl₄ → Ge–Cl* + SnHCl₃), which can fall back or desorb, is used up at once. On H-terminated Ge the top is approximate, so the rate is rough. On H-terminated Ge every H is taken to stay, but some may leave as H₂ at this temperature, and the uptake at the freed atoms, which is left out, could be far faster and so overturn any lead of the other face's. On SiO₂ the precursor is taken up by reacting (O–H* + SnCl₄ → O–SnCl₃* + HCl), at about 10^0 s⁻¹. On SiO₂ that reaction may have an easier way than the one that is given, so the rate may be too low. Its calculated uptake is at least tenfold faster on SiO₂ by all 4 methods. Its reaction on H-terminated Ge has these doubts. Its top is the highest structure on the lowest way through all that DFT's search calculated, and may be no true saddle. Its reaction on SiO₂ has these doubts. A path with a saddle 0.21 eV lower was passed over, for its poorer product or its other stages. Our H-terminated Ge(100) is taken to keep all its H, but a dimer's loss of H₂ costs only 1.3 eV on average in r²SCAN+rVV10. So a hot face has some bare dimers, whose reactions are left out, and can outweigh those that are given."}, {"member": "Si(100)-(2×1), with one Cl on each dimer atom", "note": "By r²SCAN+rVV10, on Cl-terminated Si the precursor is taken up by reacting (SnCl₄ → SnCl₃* + Cl*, opening one of the face's Si–Si bonds), at under 10^-10 s⁻¹. On Cl-terminated Si the top is approximate, so the rate is rough. On SiO₂ the precursor is taken up by reacting (O–H* + SnCl₄ → O–SnCl₃* + HCl), at about 10^0 s⁻¹. On SiO₂ that reaction may have an easier way than the one that is given, so the rate may be too low. Its calculated uptake is at least tenfold faster on SiO₂ by all 4 methods. Its reaction on Cl-terminated Si has these doubts. Its top is the highest structure on the lowest way through all that DFT's search calculated, and may be no true saddle. Its reaction on SiO₂ has these doubts. A path with a saddle 0.21 eV lower was passed over, for its poorer product or its other stages."}, {"member": "Si(100)-(2×1), with one H on each dimer atom", "note": "By r²SCAN+rVV10, on H-terminated Si the precursor is taken up by reacting (Si–H* + SnCl₄ → Si–SnCl₃* + HCl), at very roughly 10^-7 s⁻¹. On H-terminated Si the top is approximate, so the rate is rough. On SiO₂ the precursor is taken up by reacting (O–H* + SnCl₄ → O–SnCl₃* + HCl), at about 10^0 s⁻¹. On SiO₂ that reaction may have an easier way than the one that is given, so the rate may be too low. Its calculated uptake is at least tenfold faster on SiO₂ by all 4 methods. Its reaction on H-terminated Si has these doubts. Its top is the highest structure on the lowest way through all that DFT's search calculated, and may be no true saddle. Its reaction on SiO₂ has these doubts. A path with a saddle 0.21 eV lower was passed over, for its poorer product or its other stages. Our H-terminated Si(100) is taken to keep all its H, but a dimer's loss of H₂ costs only 2.2 eV on average in r²SCAN+rVV10. So a hot face has some bare dimers, whose reactions are left out, and can outweigh those that are given.", "r²SCAN+rVV10": -7.2, "HSE06-D3(BJ)": -5.4}, {"member": "Si(110), with one H on each top Si atom", "note": "By r²SCAN+rVV10, on H-terminated Si(110) the precursor is taken up by reacting (Si–H* + SnCl₄ → Si–SnCl₃* + HCl), at under 10^-10 s⁻¹. On SiO₂ the precursor is taken up by reacting (O–H* + SnCl₄ → O–SnCl₃* + HCl), at about 10^0 s⁻¹. On SiO₂ that reaction may have an easier way than the one that is given, so the rate may be too low. Its calculated uptake is at least tenfold faster on SiO₂ by all 4 methods. Its reaction on SiO₂ has these doubts. A path with a saddle 0.21 eV lower was passed over, for its poorer product or its other stages."}, {"member": "bare Ge(100), with buckled dimers (p(2×2))", "note": "By r²SCAN+rVV10, on bare Ge the precursor is taken up by reacting (SnCl₄ → SnCl₃* + Cl* (one of its paths)), at about 10^4 s⁻¹. On bare Ge part of that reaction's way has no calculated top, so the rate may be too high. On SiO₂ the precursor is taken up by reacting (O–H* + SnCl₄ → O–SnCl₃* + HCl), at about 10^0 s⁻¹. On SiO₂ that reaction may have an easier way than the one that is given, so the rate may be too low. Its calculated uptake is at least tenfold faster on bare Ge by all 4 methods. Its binding on bare Ge has these doubts. No bound state is given, since the lowest pose that seemed whole has one or more of its halogens bonded to the face, and so has reacted. Scissions were searched for within a row of dimers. One across the trough between two rows is given only if a pose fell that way, and its top might be lower, as one molecule's was by 0.25 eV. Its reaction on bare Ge has these doubts. Its saddle is that of one stage of the reaction, and wasn't joined to the reactants and the product, so a higher one may lie on the way. Its reaction on SiO₂ has these doubts. A path with a saddle 0.21 eV lower was passed over, for its poorer product or its other stages.", "r²SCAN+rVV10": 4.3, "rev-vdW-DF2": 5.5, "optB88-vdW": 4.2, "HSE06-D3(BJ)": 4.6}, {"member": "bare Si(100), with buckled dimers (p(2×2))", "note": "By r²SCAN+rVV10, on bare Si the precursor is taken up by reacting (SnCl₄ → SnCl₃* + Cl*), at about 10^4 s⁻¹. On bare Si DFT didn't search for a barrier on the way to that path's start, so the rate may be too high. On SiO₂ the precursor is taken up by reacting (O–H* + SnCl₄ → O–SnCl₃* + HCl), at about 10^0 s⁻¹. On SiO₂ that reaction may have an easier way than the one that is given, so the rate may be too low. Its calculated uptake is at least tenfold faster on bare Si by all 4 methods. Its binding on bare Si has these doubts. The search for poses also met a reacted state (SnCl₄ → SnCl₂* + Cl* + Cl*) at about -5.5 eV in r²SCAN+rVV10, below the bound molecule and every product on the surface that is given. No path to it is given, so the molecule may be held more firmly than these values and rates suggest. Its reaction on SiO₂ has these doubts. A path with a saddle 0.21 eV lower was passed over, for its poorer product or its other stages.", "r²SCAN+rVV10": 4.3, "rev-vdW-DF2": 5.5, "optB88-vdW": 4.2, "HSE06-D3(BJ)": 4.6}], "agreement": {"margin": 1.0, "all methods": {"on_each_member's_sign": {"agree": 3, "disagree": 0}, "on_each_pair's_order": {"agree": 2, "disagree": 0, "too_close_to_tell": 1}}, "HSE06-D3(BJ) against r²SCAN+rVV10": {"on_each_member's_sign": {"agree": 3, "disagree": 0}, "on_each_pair's_order": {"agree": 2, "disagree": 0, "too_close_to_tell": 1}, "mean_difference": 0.8, "mean_absolute_difference_as_percent_of_the_mean_size": 15.2, "mean_absolute_difference_in_changes_between_members_as_percent_of_their_mean_size": 13.0}, "rev-vdW-DF2 against r²SCAN+rVV10": {"on_each_member's_sign": {"agree": 2, "disagree": 0}, "on_each_pair's_order": {"agree": 0, "disagree": 0, "too_close_to_tell": 1}, "mean_difference": 1.2, "mean_absolute_difference_as_percent_of_the_mean_size": 27.9, "mean_absolute_difference_in_changes_between_members_as_percent_of_their_mean_size": null}, "optB88-vdW against r²SCAN+rVV10": {"on_each_member's_sign": {"agree": 2, "disagree": 0}, "on_each_pair's_order": {"agree": 0, "disagree": 0, "too_close_to_tell": 1}, "mean_difference": -0.1, "mean_absolute_difference_as_percent_of_the_mean_size": 2.3, "mean_absolute_difference_in_changes_between_members_as_percent_of_their_mean_size": null}}}, {"quantity": "the precursor's binding energy on the first clean surface less that on the second, in eV, which is negative where the first binds it more strongly", "methods_and_checks": ["Plane-wave PAW DFT, on periodic slabs. Learned potentials quenched any glass and proposed the poses and paths, and r²SCAN+rVV10 refined the lowest, so it gives the structures, bond lengths and charges. The other functionals' energies are single points on those structures, with hybrids only where the slab has a gap. A lower pose or path may exist, and only a few sorts of first reaction were searched. This method's transition states missed our check against measurements: r²SCAN+rVV10 put 18 of 19, mostly of small molecules on silicon and metals, lower against the gas than experiments do, and was off by 0.38 eV on average (76% of their mean size, or 3.7 decades in a rate at 250 °C), and rev-vdW-DF2 by 0.30 eV (59%). A second check judged r²SCAN+rVV10's mean errors by pass marks that we fixed beforehand. Its measurements are mostly of small molecules, and its desorptions mostly of weakly bound ones, near 200 K. The 55 free-energy barriers to desorption from metals were 22% off, mostly too high, which passes, but is no better than guessing one value for all (rev-vdW-DF2 was 30% off, mostly too low, and misses). Without Au and Ag r²SCAN+rVV10's error is 32%, which would miss. The 31 on bare oxides and graphite were 18% off, which passes (rev-vdW-DF2 was 29% off, and misses). The 20 prefactors of desorption were 1.5 decades off, mostly too high, which only just passes, but is no better than guessing one value for all. The 16 free-energy barriers to a first reaction on metals were 26% off, mostly too low, which misses (rev-vdW-DF2 was 26% off, mostly too low, and misses). The 14 free-energy barriers to a layer's decomposition on metals were 51% off, mostly too high, which misses, and is no better than guessing one value for all (rev-vdW-DF2 was 50% off, and misses). The worst was four times too high, in a perfect layer that left its fragments no free site, and 3 more layers gave no value. The 10 chances that a precursor reacts at a collision were 4.2 decades off, too high in 8, which misses, and is no better than guessing one value for all (rev-vdW-DF2 was 4.0 decades off, too high in 8, and misses). About half of those references are our estimates from the dose that saturates a face, whereas the calculation is for its best site. The 12 chances that H₂ or CH₄ reacts at a collision with a metal were 1.6 decades off, too high in 12, which passes (rev-vdW-DF2 was 1.0 decades off, too high in 10, and passes). The 43 full layers' densities were 27% off, which misses. On metals the outcome was right for 42 of 43 molecules that react on heating, and 18 of 27 that leave whole, which misses. Another 5 of its slowest cases hadn't ended. No rate was checked for a precursor of Mo, Ru or Hf, on a native oxide, or for any precursor on a layer. These are calculated steps on ideal slabs, and no forecast of whether or where a film grows, even where the methods agree. A rule that we built on such steps called 22 of 50 published cases of selective deposition rightly (44%), where always saying “no selectivity” gets 25."], "members": [{"member": "Ge(100)-(2×1), with one H on each dimer atom", "note": "Our H-terminated Ge(100) is taken to keep all its H, but a dimer's loss of H₂ costs only 1.3 eV on average in r²SCAN+rVV10. So a hot face has some bare dimers, whose reactions are left out, and can outweigh those that are given.", "r²SCAN+rVV10": 0.25, "rev-vdW-DF2": 0.23, "optB88-vdW": 0.34, "HSE06-D3(BJ)": 0.19}, {"member": "Si(100)-(2×1), with one Cl on each dimer atom", "r²SCAN+rVV10": 0.38, "rev-vdW-DF2": 0.31, "optB88-vdW": 0.43, "HSE06-D3(BJ)": 0.42, "ωB97M-V": 0.38}, {"member": "Si(100)-(2×1), with one H on each dimer atom", "note": "Our H-terminated Si(100) is taken to keep all its H, but a dimer's loss of H₂ costs only 2.2 eV on average in r²SCAN+rVV10. So a hot face has some bare dimers, whose reactions are left out, and can outweigh those that are given.", "r²SCAN+rVV10": 0.32, "rev-vdW-DF2": 0.25, "optB88-vdW": 0.37, "HSE06-D3(BJ)": 0.26, "ωB97M-V": 0.24}, {"member": "Si(110), with one H on each top Si atom", "r²SCAN+rVV10": 0.36, "rev-vdW-DF2": 0.27, "optB88-vdW": 0.39, "HSE06-D3(BJ)": 0.34, "ωB97M-V": 0.32}, {"member": "bare Si(100), with buckled dimers (p(2×2))", "note": "Its binding on bare Si has these doubts. The search for poses also met a reacted state (SnCl₄ → SnCl₂* + Cl* + Cl*) at about -5.5 eV in r²SCAN+rVV10, below the bound molecule and every product on the surface that is given. No path to it is given, so the molecule may be held more firmly than these values and rates suggest.", "r²SCAN+rVV10": 0.23, "rev-vdW-DF2": 0.02, "optB88-vdW": 0.14, "HSE06-D3(BJ)": 0.21}], "agreement": {"margin": 0.05, "all methods": {"on_each_member's_sign": {"agree": 4, "disagree": 0, "too_close_to_tell": 1}, "on_each_pair's_order": {"agree": 4, "disagree": 0, "too_close_to_tell": 6}}, "rev-vdW-DF2 against r²SCAN+rVV10": {"on_each_member's_sign": {"agree": 4, "disagree": 0, "too_close_to_tell": 1}, "on_each_pair's_order": {"agree": 5, "disagree": 0, "too_close_to_tell": 5}, "mean_difference": -0.092, "mean_absolute_difference_as_percent_of_the_mean_size": 29.9, "mean_absolute_difference_in_changes_between_members_as_percent_of_their_mean_size": 97.6}, "optB88-vdW against r²SCAN+rVV10": {"on_each_member's_sign": {"agree": 5, "disagree": 0}, "on_each_pair's_order": {"agree": 5, "disagree": 0, "too_close_to_tell": 5}, "mean_difference": 0.026, "mean_absolute_difference_as_percent_of_the_mean_size": 20.1, "mean_absolute_difference_in_changes_between_members_as_percent_of_their_mean_size": 92.7}, "HSE06-D3(BJ) against r²SCAN+rVV10": {"on_each_member's_sign": {"agree": 5, "disagree": 0}, "on_each_pair's_order": {"agree": 6, "disagree": 0, "too_close_to_tell": 4}, "mean_difference": -0.024, "mean_absolute_difference_as_percent_of_the_mean_size": 13.0, "mean_absolute_difference_in_changes_between_members_as_percent_of_their_mean_size": 58.5}, "ωB97M-V against r²SCAN+rVV10": {"on_each_member's_sign": {"agree": 3, "disagree": 0}, "on_each_pair's_order": {"agree": 1, "disagree": 0, "too_close_to_tell": 2}, "mean_difference": -0.04, "mean_absolute_difference_as_percent_of_the_mean_size": 11.3, "mean_absolute_difference_in_changes_between_members_as_percent_of_their_mean_size": null}}}]}